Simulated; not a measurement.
{"formula": "CrB2", "space_group": "P6/mmm", "property": "relaxed structure and ground state", "method": {"name": "SCAN", "program": "VASP 6.6.1", "in_general": "The crystal is relaxed with density functional theory in VASP, a plane-wave PAW code, using SCAN, a meta-GGA functional, with spin. DFT starts from a learned potential's guess (PET-MAD or PET-OMat) where that lies near the starting structure, and from the starting structure too where the guess goes far. A few collinear magnetic orders are tried wherever a moment survives, and the relaxation keeps the starting symmetry unless such an order lowers it. All this is at 0 K, for perfectly ordered crystals, without zero-point energy, spin–orbit coupling, a Hubbard U or long-range dispersion forces. VASP gives the energies, forces and stresses, and our own optimiser moves the atoms and the cell, with the stress corrected for the finite cutoff."}, "caution": "Some of these results are doubtful; see the notes after them.", "structure": {"cell": {"a": 2.954, "c": 3.081}, "sites": [["Cr", "1a", 0, 0, 0], ["B", "2d", "1/3", "2/3", 0.5]], "relaxed_in": "SCAN", "starting_structure": "a measured one from the Crystallography Open Database", "before_relaxation": {"space_group": "P6/mmm", "cell": {"a": 2.97, "c": 3.07}, "sites": [["Cr", "1a", 0, 0, 0], ["B", "2d", "1/3", "2/3", 0.5]]}}, "values": {"volume_Å3_per_atom": 7.76, "density_g_per_cm3": 5.25, "formation_energy_eV_per_atom": -0.319, "band_gap_eV": 0.0, "magnetic_order": "antiferromagnetic", "net_spin_moment_μB_per_formula_unit": 0.0, "largest_atomic_spin_moment_μB": 1.9}, "measured": ["Measured at an unlisted temperature: a = 2.970 Å and c = 3.070 Å (Post et al., Acta Metallurgica, 1954; COD 1510641). The relaxed volume is 0.7% smaller."], "notes_on_the_results": {"notes": ["Relaxed CrB₂: space group P6/mmm, 3 atoms in the primitive cell, 7.76 Å³ per atom, 5.25 g/cm³", "Neighbours: Cr has 12 B at 2.30 Å and 6 Cr at 2.95 Å. B has 3 B at 1.71 Å and 6 Cr at 2.30 Å.", "Formation energy: −0.319 eV per atom, from antiferromagnetic bcc Cr (space group Im-3m) and α-rhombohedral B (space group R-3m).", "Magnetism: antiferromagnetic, with no net moment. Spins are opposed in 2/3 of the Cr–Cr pairs at 2.95 Å and in none at 3.08 Å. The spins form alternating (100) layers, 2.6 Å apart. The moments within atomic spheres, whose radii are about 0.4 of each atom's shortest bond and so grow with it, are Cr ±1.90 μB.", "This is the lowest state found from 13 collinear starts. On the structure relaxed from parallel spins, rougher runs with fewer k-points give the states these energies in meV per Cr, by the share of Cr–Cr pairs that are opposed: this order (2/3 at 2.97 Å, none at 3.05 Å and 2/3 at 5.15 Å), −31; 2/3 at 2.97 Å, none at 3.05 Å and 1/3 at 5.15 Å, −19.3; 2/3 at 2.97 Å, all at 3.05 Å and 2/3 at 5.15 Å, −8.4; none at 2.97 Å, all at 3.05 Å and none at 5.15 Å, −2.3; parallel, 0. With each relaxed and with the full k-points, this state lies 39 meV per Cr below parallel spins. The list leaves out further states, from +5.9 up.", "By our own fit to the orders' energies, the couplings compete. So a non-collinear order, which this search leaves out, may be lower.", "This order strains the crystal by up to 0.6%, which is averaged out in the structure above.", "Band gap (SCAN): none, so it is a metal. The density of states at the Fermi level, averaged over about 0.1 eV, is 0.35 per eV per atom."], "on_the_method": {"caveats": ["By our own fit to the orders' energies, the couplings compete. So a non-collinear order, which this search leaves out, may be lower."]}}, "run_times": {"this_calculation": ["VASP, SCAN single point, 22 runs: from 24 s (3 atoms, 11×11×11 k-mesh, light settings) to 10 min (12 atoms, 432 k-points, spin-polarised, light settings) on 4 vCPUs, summing to 76 min.", "The learned potential PET-OMat, finite-difference Hessian to precondition DFT's relaxation, 7 runs: from 9 s to 11 s (both of those: 3 atoms) on 4 vCPUs, summing to 67 s.", "VASP, SCAN relaxation (3 atoms, 10×10×10 k-mesh, spin-polarised, 4 steps): 4.6 min on 4 vCPUs (AMD EPYC).", "VASP, SCAN relaxation, 6 runs (spin-polarised): from 4.3 min (3 atoms, 5,508 k-points, 3 steps) to 7.4 min (6 atoms, 392 k-points, 5 steps) on 16 vCPUs, summing to 35 min.", "VASP, SCAN single point with band energies (6 atoms, 972 k-points, bands at 394 k-points, spin-polarised): 5.3 min on 16 vCPUs (Intel Xeon).", "Together these used 16 vCPU-hours."]}}